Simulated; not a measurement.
{"film": "amorphous Ga₂O₃", "defect": "one added H", "method": "Plane-wave PAW DFT in VASP 6.6.1, with the potentials In_d, Ga_d_GW, Zn, O and H, at 450 eV, in a periodic amorphous cell of about 72 metal atoms, made self-consistent at the one k-point (¼, ¼, ¼). Each run begins with a rough one in PBEsol, which in a charged cell gives a BRMIX warning, as it starts from neutral atoms. Every run is a single point at a structure that r²SCAN relaxed in our DFT code, in a cell that a learned potential had quenched. A defect's structure is a minimum from a search about one site. It needn't be the lowest there, nor its charge the stable one. The cell has one defect for about 100 O, and a uniform background cancels any charge. Its O are matched to the perfect film's by the least movement, which also names any vacant site, and a distance from the defect is from the nearest of that site and its H. r²SCAN and LAK are meta-GGAs, and HSE06 is a screened hybrid. A shift is a core electron's binding energy, as XPS sees it, less its element's mean in the perfect cell. An initial-state shift has no hole, and is that of the depth of r²SCAN's 1s level, for the metals too. A shift with the hole comes from the cost in total energy of taking an electron from one atom's O 1s, In 3d, Ga 2p or Zn 2p shell and out of the cell, while the valence electrons relax, without spin, and the atoms and the other core electrons are held. That cost less the 1s level's depth is set against its mean over eight O, or two atoms of that metal, drawn at random from the perfect cell, and the difference is added to the initial-state shift. A defect's cell is aligned with the perfect one on the levels of the half of the atoms that lie furthest from the defect. The atoms described are any hydroxyl's O, the nearest metal to any H on metal and, where electrons are trapped, the nearby metal or pair of metals whose spheres gain most s electrons in r²SCAN. Beside an H, those must also match the metals that hold the electrons in our DFT code. If that leaves no O or no metal, the most changed one is added, which is that within 4 Å whose 1s level the defect moves most, up or down. In, Ga and Zn count as bonded to O within 2.65, 2.35 and 2.5 Å, and to H within 2.45, 2.2 and 2.25, and H to O within 1.3.", "film's_making": "The film is modelled by 8 cubic, periodic and stoichiometric cells of 180 atoms, with no surface and no hydrogen of their own. A learned potential cooled each from a melt, at 10 K/ps from 1,900 to 700 K, at no pressure. r²SCAN relaxed the cells to zero pressure, though a cube keeps a shear stress of about 1 GPa, and aged them: it put a vacancy (neutral, and +2) or a proton at each O, or a hydride beside each metal atom, relaxed, undid that and relaxed again, and kept any form that was over 0.04 eV lower with no O–O or metal–metal bond. A wider search can still find lower ones. A sputtered or ALD film isn't made so, and its structure may differ.", "known_errors": "An initial-state shift can have the wrong sign beside a defect: in our first 450 or so defects, r²SCAN's hole added 0.4 to 1.0 eV at a hydroxyl, and took 0.3 to 1.0 eV from a metal with trapped electrons, 0.2 ± 0.1 from a hydride's metal and 0.1 ± 0.2 from an O beside a vacancy. Beside a charged defect that was alone, with no free carriers, the shifts would be roughly 0.2 eV higher for each positive charge and lower for each negative one, which can be 100% of them, and that isn't added. The few drawn atoms leave the zero of the shifts with a hole unsure by about 0.04 eV, or 8% of a shift of 0.5 eV. In five defects' cells, a cutoff of 600 eV or four k-points moved r²SCAN's shifts by at most 0.01 eV, or 2% of their mean size. Between gases, such shifts were within about 5% of those of PySCF with all electrons, though each metal had only two or three gases. No larger cell was tried, and no second code has repeated a film.", "lab_check": "Against hydroxyls' measured O 1s shifts in eight crystalline hydroxides and oxyhydroxides, r²SCAN's were 14% (0.16 eV) off on average, mostly too small, which passes our bar of 25%. LAK's and HSE06's were 12% off. In amorphous InGaZnO₄, ZnGa₂O₄ and ZnAl₂O₄, seven separations of O 1s from a metal's line, less the same in that metal's own oxide, were 92% (0.23 eV) off in r²SCAN, which misses that bar, though the sources themselves scatter by 0.1 to 0.3 eV. The shifts of metal–metal bonds in GaSe and InSe had the right sign and were 33% too small, but are too few for a test. No shift at a vacancy or a hydride was checked.", "series": "XPS shifts: added H atoms in amorphous Ga₂O₃", "cell": {"name": "cell 2, site 114", "atoms_with_no_defect": "Ga72 O108", "side_Å": 12.88, "film's_density_g/cm³": 5.26}, "charge": "−1", "hydrogen_is": "a hydroxyl", "atoms_within_4_Å_of_the_defect_or_described_below,_by_their_numbers_in_this_cell,_xyz_in_Å": "H 180: 0.00 0.00 0.00; O 112: -0.01 0.98 -0.03; O 99: 0.16 -1.52 0.14; Ga 56: -0.92 -1.64 -1.44; Ga 15: -0.62 1.74 1.63; Ga 42: 1.75 1.81 -0.22; Ga 32: 2.02 -1.62 0.14; O 98: -2.24 -0.29 -1.33; Ga 34: -0.06 -1.61 2.11; O 114: -1.18 -0.03 2.40; O 168: 2.67 0.11 0.06; O 171: 0.90 2.82 1.14; O 123: 1.18 -0.52 3.14; O 150: 1.70 2.12 -2.13; Ga 37: -2.30 1.27 -2.25; O 166: 1.71 -2.55 1.81; O 157: -1.15 2.73 -1.99; O 111: -2.34 -2.70 -0.80; O 162: -0.69 0.76 -3.54; O 76: -2.14 2.66 1.39; O 142: -1.59 -2.70 2.03; Ga 51: 0.59 -1.72 -3.35; Ga 11: 0.23 2.30 -3.18", "about_this_form": ["Its H is bonded as at charge +1, and metals nearby trap the two further electrons. Except in Ga-rich films with no In, such forms nearly always lie over their site's form at +1 in HSE06, even with the Fermi level at the conduction edge.", "The film doesn't go back once this defect is undone, so its changes include a lasting rearrangement."], "atoms": [{"line": "O 1s of atom 112", "is": "a hydroxyl's O", "neighbours_(and_how_many_O_each_metal_has)": "Ga at 1.93 Å (5 O), Ga at 1.96 Å (5 O); H at 0.981 Å", "from_the_defect_Å": 0.98, "in_the_perfect_film": "Ga at 1.85 Å (4 O), Ga at 2.00 Å (5 O), Ga at 2.01 Å (6 O)", "moved_from_there_Å": 1.51, "initial-state_shift_in_r²SCAN_eV": -0.29, "of_which_the_change_from_the_perfect_film_eV": -0.59, "shift_with_the_hole_eV": {"r²SCAN": 0.21, "LAK": 0.31, "HSE06": 0.18}}, {"line": "Ga 2p of atom 56", "is": "a metal with a share of the trapped electrons", "neighbours": "O at 1.89, 1.89 and 1.92 Å; nearest metal Ga at 2.44 Å", "from_the_defect_Å": 2.37, "in_the_perfect_film": "O at 1.80, 1.83, 1.85 and 1.85 Å; nearest metal Ga at 2.85 Å", "moved_from_there_Å": 0.99, "s_electrons_gained_in_r²SCAN": 0.11, "initial-state_shift_in_r²SCAN_eV": 0.01, "of_which_the_change_from_the_perfect_film_eV": -0.18, "shift_with_the_hole_eV": {"r²SCAN": -0.33, "LAK": -0.38, "HSE06": -0.35}}, {"line": "Ga 2p of atom 51", "is": "a metal with a share of the trapped electrons", "neighbours": "O at 1.88, 1.91 and 1.95 Å; nearest metal Ga at 2.44 Å", "from_the_defect_Å": 3.81, "in_the_perfect_film": "O at 1.83, 1.85, 1.86 and 1.90 Å; nearest metal Ga at 3.07 Å", "moved_from_there_Å": 0.27, "s_electrons_gained_in_r²SCAN": 0.09, "initial-state_shift_in_r²SCAN_eV": 0.05, "of_which_the_change_from_the_perfect_film_eV": -0.21, "shift_with_the_hole_eV": {"r²SCAN": -0.3, "LAK": -0.34, "HSE06": -0.33}}], "other_atoms_within_4_Å": {"columns": "the atom (and its neighbours), its distance from the defect in Å, its initial-state shift in r²SCAN, and the change in that from the perfect film, in eV", "rows": ["O 99 (Ga3) 1.54 0.26 -0.44", "Ga 15 (5 O) 2.46 -0.52 -0.43", "Ga 42 (5 O, was 4 O) 2.53 0.04 -0.47", "Ga 32 (4 O) 2.59 0.63 0.05", "O 98 (Ga3) 2.62 -0.14 -0.40", "Ga 34 (5 O, was 6 O) 2.65 0.32 0.29", "O 114 (Ga3, was Ga4) 2.68 0.13 0.07", "O 168 (Ga3) 2.68 0.39 -0.31", "O 171 (Ga3) 3.17 -0.40 -0.91", "O 123 (Ga3) 3.39 0.01 0.01", "O 150 (Ga3) 3.45 0.05 -0.30", "Ga 37 (5 O) 3.46 -0.27 -0.07", "O 166 (Ga4, was Ga3) 3.56 0.58 0.07", "O 157 (Ga3) 3.57 0.08 -0.18", "O 111 (Ga3) 3.66 -0.11 -0.36", "O 162 (Ga3) 3.68 -0.56 -0.20", "O 76 (Ga2) 3.69 -0.98 0.10", "O 142 (Ga3) 3.73 -0.04 -0.02", "Ga 11 (4 O) 3.93 -0.23 -0.18"]}, "initial-state_shifts_in_r²SCAN_of_the_cell's_107_O_other_than_a_hydroxyl's": {"mean_change_from_the_perfect_film_of_the_13_within_4_Å_eV": -0.22, "greatest_eV": {"here": 0.84, "at_the_same_sites_in_the_perfect_film": 0.86}, "number_over_+0.8_eV": {"here": 1, "at_the_same_sites_in_the_perfect_film": 2}}, "rough_addition_to_the_shifts_beside_the_defect_if_it_were_alone,_with_no_background_or_free_carriers,_as_a_point_charge_in_the_film's_calculated_static_permittivity_eV": -0.24, "mean_seconds_for_one_hole_on_16_vCPUs,_with_the_last_two_starting_from_r²SCAN's_orbitals": {"the start in PBEsol": 224, "r²SCAN": 301, "LAK": 299, "HSE06": 2246}, "run_times": ["r²SCAN ground state, with core levels and field gradients, in VASP, 2 runs (180 to 181 atoms): 594 to 711 s each on 16 vCPUs (AMD EPYC, Intel Xeon).", "single points with a core hole in r²SCAN, then LAK, then HSE06, in VASP, 3 runs (181 atoms): 2,991 to 3,148 s each on 16 vCPUs (AMD EPYC, Intel Xeon).", "LAK ground state, with core levels and field gradients, in VASP (181 atoms): 555 s on 16 vCPUs (Intel Xeon).", "HSE06 ground state, with core levels and field gradients, in VASP (181 atoms): 2,814 s on 16 vCPUs (AMD EPYC)."]}